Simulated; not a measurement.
{"formula": "CaY5Al3", "space_group": "P6_3/mcm", "property": "magnetic ground state among collinear orders", "method": {"name": "r²SCAN", "program": "dft", "known_error": "On metals with no moment on V to Ni or in an f shell in our tests, it told rightly whether a magnet has a net moment or is an antiferromagnet in 4 of 7, gave moments to 7 of 18 that have no magnetic order, and made weak magnets' moments several times too large. Its competing phases and elements may have used any of our builds. Put on one zero, their energies agreed within 0.13 meV per atom in nine of ten, but about one magnetic run in fifty ended in another state."}, "notes": ["The moments are spins alone, and a site's is that within a sphere whose radius is about 0.4 of its atom's shortest bond.", "A label such as Y1 counts that element's sites, in the structure's order."], "caution": "Some of these results are doubtful; see the notes after them.", "structure": {"cell": {"a": 9.134, "c": 6.696}, "sites": [["Ca", "2b", 0, 0, 0], ["Y", "4d", "1/3", "2/3", 0], ["Y", "6g", 0.328, 0, 0.25], ["Al", "6g", 0.6593, 0, 0.25]], "relaxed_in": "r²SCAN", "starting_structure": "a calculated one from the Alexandria database"}, "values": {"magnetic_order": "antiferromagnetic", "kind_of_order_is_decided_in_this_method": false, "net_moment_μB_per_formula_unit": 0.0, "site_moments_μB": {"Y1": [0.25, -0.25], "Y2": [0.11, -0.11, 0.0], "Al": [0.05, -0.05, 0.0]}, "list_of_orders": [{"order": "parallel spins", "energy_meV_per_magnetic_atom": -4.0}, {"order": "the ground state's order (spins opposed in half of the Y1–Y1 pairs at 3.35 Å)", "energy_meV_per_magnetic_atom": -1.6}, {"order": "no moments", "energy_meV_per_magnetic_atom": 0}]}, "ground_state": {"method": "r²SCAN", "program": "dft", "energy_above_hull_meV_per_atom": 21}, "notes_on_the_results": {"notes": ["By their coarse meshes of k-points, the list's energies can be several meV off.", "The magnetic order is undecided, since the lowest states are too close to rank with confidence. One of them has a net moment of 1.4 μB per formula unit, and the values are for another. Spins are opposed in half of the Y1–Y1 pairs at 3.35 Å. The spins form (001) layers 3.3 Å apart, two up and two down. DFT often gives a metal weak moments that the real one lacks, so this one's may not be real.", "This is the lowest state found from eight collinear starts. The list's distances and energies, per magnetic atom, are from rougher runs with fewer k-points, on the structure relaxed from parallel spins. With the full k-points, and relaxed only where that promised a gain, this state lies 0.9 meV per magnetic atom below parallel spins. The atoms that count as magnetic here are 2/5 of the Y.", "In its magnetic order, a distortion shifts atoms by up to 0.04 Å, which is averaged out in the structure that is given."]}}